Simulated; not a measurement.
{"formula": "Rb2RuCl5F", "space_group": "I4mm", "property": "refractive index and optical absorption", "method": {"name": "r²SCAN+rVV10 by independent particles, moved to HSE06's gap, without excitons, local fields, phonons or spin–orbit coupling", "program": "dft", "known_error": "We have no test on magnets, and in our tests on 54 other crystals with direct gaps over 1.2 eV, it missed the refractive index measured below the gap by 3% on average."}, "notes": ["The onsets share the error of HSE06's gap. In our one test on a magnet of a 4d or 5d metal HSE06's gap was about 2 eV wider than the measured one, and in 44 magnetic insulators of 3d metals it missed by 0.7 eV on average.", "The remaining notes are on the crystal's structure and ground state.", "Without a U, the gap in r²SCAN+rVV10 of a compound with moments on an open d shell can be several times too narrow.", "r²SCAN+rVV10 can choose the wrong magnetic order, or give one to a crystal that really has none."], "caution": "Some of these results are doubtful; see the notes after them.", "values": {"refractive_index_at_long_wavelengths": 1.85, "electronic_permittivity": 3.41, "refractive_index_at_589_nm": 1.92, "refractive_index_at_589_nm_by_polarisation": {"across c": 1.92, "along c": 1.91}, "birefringence_at_long_wavelengths": 0.018, "birefringence_at_589_nm": 0.008, "abbe_number": null, "onset_of_direct_absorption_at_1_per_μm_eV": 3.28, "onset_above_band_gap_eV": 1.23, "onset_of_direct_absorption_at_10_per_μm_eV": 3.31, "direct_absorption_at_589_nm_per_μm": 0.014, "efficiency_of_an_ideal_solar_cell_0.5_μm_thick_by_direct_absorption_percent": 2.3}, "structure": {"cell": {"a": 7.026, "c": 9.302}, "sites": [["Rb", "4b", 0, 0.5, 0], ["Ru", "2a", 0, 0, 0.2476], ["Cl", "2a", 0, 0, 0.0023], ["Cl", "8c", 0.2368, 0.2368, 0.2505], ["F", "2a", 0, 0, 0.4518]], "relaxed_in": "r²SCAN+rVV10", "starting_structure": "a calculated one from the Alexandria database"}, "ground_state": {"method": "r²SCAN+rVV10", "program": "dft", "energy_above_hull_meV_per_atom": 12, "magnetic_order": "antiferromagnetic"}, "notes_on_the_results": {"notes": ["Every transition is moved up by 1.47 eV, which makes the least direct gap 2.09 eV, as in HSE06. The band gap in HSE06 is 2.05 eV, and without phonons nothing is absorbed between the two.", "The transition across r²SCAN+rVV10's least direct gap is forbidden or nearly so: its Kane energy 2|p|²/m is under 0.01 eV. No transition at that point up to 3.0 eV higher has a mean Kane energy of 1 eV.", "Direct absorption that is under 1 per μm, but can still matter in a thick piece, begins at the least direct gap of 2.09 eV.", "The polarisations' onsets lie close together: their spread, from where one reaches 1 per μm to where all do, is 0.03 eV.", "Up to 9 eV, the mean ε₂, smoothed by 0.1 eV, has 5 peaks, of which the lowest in energy and the most prominent are 1.4 at 3.4 eV, 2.0 at 4.3 eV, 3.1 at 6.0 eV and 2.6 at 7.8 eV.", "Light of 589 nm lies above the direct gap, so the index there is the real part of a complex one, which we haven't tested and which can change fast with the wavelength. The mean index rises by 0.0655 from 656 to 486 nm, for an Abbe number of 14.0, which doesn't count, since the crystal absorbs at or near those wavelengths.", "Sunlight (AM1.5G) offers 13.4 mA/cm² above the band gap of 2.05 eV, of which a film 500 nm thick on a mirror, with no reflection at its front, absorbs 1.5. With only the radiative loss of a perfect absorber with that gap, a film's efficiency would be 2.3%. That is as uncertain as the absorption near the edge.", "The shift exceeds the gap that it corrects, so the strength of the absorption near the edge is uncertain. Where that absorption is strong, the index is uncertain too, even at long wavelengths. In a magnet one shift for all transitions is crude, and those within an ion's own shell, which colour many such crystals, are missing.", "The remaining notes are on the crystal's structure and ground state.", "The ground state leaves out spin–orbit coupling, which is strong on Ru, and can change or remove the moments, and with them the order and any gap."]}, "run_times": {"this_property": ["HSE06 single point with band energies (18 atoms, 3×3×3 k-mesh, bands at 5 k-points, spin-polarised): 39 s on 16 vCPUs (AMD EPYC).", "r²SCAN+rVV10 single point with independent-particle optics (18 atoms, 96 k-points, 48-point k-mesh for the optics, 170 bands, k·p interpolation between the k-points, spin-polarised): 82 s on 16 vCPUs (Intel Xeon).", "r²SCAN+rVV10 single point with independent-particle optics (18 atoms, 96 k-points, 1 k-point for the optics, 38 empty bands, spin-polarised): 49 s on 16 vCPUs (Intel Xeon).", "Together these used 45 vCPU-minutes."]}}